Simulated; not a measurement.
{"formula": "MoSi2", "space_group": "I4/mmm", "property": "dilute substitutional solute", "of": {"solute": "B", "on_the_site_of": "Si"}, "method": {"name": "r²SCAN supercell, relaxed in a fixed cell and corrected for its strain", "program": "dft", "known_error": "In pure non-magnetic metals, plain r²SCAN missed 22 measured heats of solution by 0.13 eV on average and up to 0.5, 32 changes of volume by 0.6 Å³ and up to 3.8, with transition metals' the worst, and 18 bindings with a vacancy by 0.07 eV and up to 0.2, and all three heats at saturation were 0.3 to 0.7 eV too high; no compound was checked."}, "notes": ["One atom of B took the place of one of Si in a supercell of 60 atoms that repeats every 10.1 Å, and the atoms were relaxed in the fixed cell.", "No site between the atoms was calculated, and B usually prefers one in a metal. Each relaxation kept its starting symmetry, so a lower form with less would have been missed. Zero-point motion and the entropy of vibrations are left out."], "caution": "Some of these results are doubtful; see the notes after them.", "structure": {"cell": {"a": 3.202, "c": 7.819}, "sites": [["Mo", "2a", 0, 0, 0], ["Si", "4e", 0, 0, 0.3353]], "relaxed_in": "r²SCAN", "starting_structure": "a measured one from the Crystallography Open Database"}, "values": {"replaces": "Si", "heat_of_solution_from_its_element_eV": 1.14, "chemical_potential_of_the_replaced_atom_for_that_heat_from_its_element_eV": -0.55, "heat_of_solution_at_saturation_eV": 1.66, "change_of_volume_Å3_per_solute_atom": -5.3, "strongest_binding_with_a_neighbouring_vacancy_that_is_not_rare_at_that_chemical_potential_eV": null}, "ground_state": {"method": "r²SCAN", "program": "dft", "energy_above_hull_meV_per_atom": 0, "magnetic_order": "none"}, "notes_on_the_results": {"notes": ["With a vacancy of Si at 2.63 Å, a check fails. The electrons or holes that it frees crowd the bands of so small a supercell, which can make its energy far too high. So any figure below for the binding energy is only as calculated, and doesn't count as a value.", "Its heat of solution on Si is 1.14 eV, counted from α-rhombohedral B (space group R-3m). That is for the growth of the host that favours the solute most, with a chemical potential, counted from the element at 0 K, of −0.55 eV for Si, in equilibrium with solid Mo₅Si₃ from the Materials Project. At saturation the heat on Si is 1.66 eV, with chemical potentials, counted from the elements at 0 K, of −0.30 eV for B and −0.33 eV for Si, in equilibrium with solid MoB₂ from the Materials Project. The higher that is, the less dissolves there. The other elements' sites weren't calculated, and may be cheaper.", "Relaxing moves the nearest atoms: 5 Si by 0.08 Å inwards on average; 5 Mo by 0.02 Å inwards on average. By the cell's stress and the host's bulk modulus, each atom of B would shrink the crystal by 5.3 Å³, or 39% of a mean atom's volume. For the fixed cell's strain, 0.02 eV has been taken off its energy there. No moment was put on the solute.", "Its binding energy with a vacancy of Si at 2.63 Å is −0.23 eV, so they repel. There the B, which is on Si, moves 0.23 Å away from the empty site. With other neighbours it is 0.25 eV for Mo at 2.62 Å, −0.16 eV for Mo at 2.60 Å and −0.41 eV for Si at 2.58 Å. Each is counted from the solute and the vacancy in cells of their own, with every cell corrected for its strain. A lone vacancy takes 2.39 eV on Si and 3.61 eV on Mo, in the growth for which the heat of solution is given. A kind that takes over 0.3 eV more than the cheapest is rare, and its binding doesn't count."]}, "run_times": {"this_property": ["Choice of a supercell: 4 s on 16 vCPUs (Intel Xeon).", "r²SCAN single point, 3 runs (3 atoms, 4,000 k-points): 35 to 55 s each on 4 vCPUs (Intel Xeon), summing to 2.4 min.", "r²SCAN single point, 14 runs: from 20 s (59 atoms, 3×3×3 k-mesh, spin-polarised) to 4.4 min (59 atoms, 200 k-points) on 16 vCPUs (AMD EPYC), summing to 21 min.", "r²SCAN relaxation in a fixed cell, 14 runs (3×3×3 k-mesh): from 22 s (59 atoms, 6 steps) to 74 s (59 atoms, 7 steps) on 16 vCPUs (AMD EPYC), summing to 9.5 min.", "Together these used 8.3 vCPU-hours.", "Its runs, timed or not, include those on the perfect crystal, but not any shared ones behind its elements' energies and its competing phases."]}}